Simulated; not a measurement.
{"formula": "CuSnF6", "space_group": "P-1", "property": "surface energy and band edges", "of": {"face": "(0 3 2)", "termination": "0.5 F (out of 3 F), with 0.5 F (out of 3 F) at 1.17 Å, 0.5 Cu (out of CuSn) at 1.30 Å, 2 F (out of 3 F) at 1.43 Å, F (out of 3 F) at 2.63 Å, Cu0.5Sn (out of CuSn) at 2.80 Å, 2.5 F (out of 3 F) at 2.93 Å, 2.5 F (out of 3 F) at 4.16 Å and CuSn at 4.29 Å beneath it as cut"}, "method": {"name": "r²SCAN on a slab", "program": "dft"}, "notes": ["The cut isn't flat, but goes round some atoms.", "The cut breaks 5.7 Cu–F (2.21 Å) and 5.7 Sn–F (2.00 Å) bonds per nm², for the two new faces together.", "The slab is bare and stoichiometric. A learned potential (PET-OMat) chose its cut and starting positions, from which r²SCAN relaxed it, with its middle held.", "The values leave out spin–orbit coupling.", "The remaining notes are on the crystal's structure and ground state.", "r²SCAN can choose the wrong magnetic order, or give one to a crystal that really has none."], "caution": "The crystal's structure or ground state is in some doubt; see the notes after the results.", "values": {"surface_energy_J_per_m2": null, "ionisation_energy_eV": null, "electron_affinity_eV": null}, "structure": {"cell": {"a": 5.024, "b": 5.081, "c": 5.405, "alpha": 63.18, "beta": 89.67, "gamma": 62.09}, "sites": [["Cu", "1a", 0, 0, 0], ["Sn", "1f", 0.5, 0, 0.5], ["F", "2i", 0.1216, 0.1245, 0.2482], ["F", "2i", 0.2431, 0.1372, 0.7515], ["F", "2i", 0.4059, 0.4702, 0.2645]], "relaxed_in": "r²SCAN", "starting_structure": "a calculated one from the Materials Project", "slab": {"atoms": 176, "thickness_A": 16.4, "surface_cell": {"a": 10.05, "b": 13.99, "gamma": 88.5}}}, "ground_state": {"method": "r²SCAN", "program": "dft", "energy_above_hull_meV_per_atom": 0, "magnetic_order": "antiferromagnetic", "kind_of_order_is_decided_in_this_method": false}, "notes_on_the_results": {"notes": ["The slab, or the cell that it's set against, may not have kept the crystal's state of spins and orbitals, since the slab has under a quarter of that cell's gap. More than 3.5 Å below the face, neighbouring atoms move 0.5 Å against each other as the slab relaxes, so it may no longer be a piece of this crystal. So its figures are unreliable, and none is given as a value.", "The remaining notes are on the crystal's structure and ground state.", "The crystal's relaxation began in space group R-3 with 8 atoms in the primitive cell, and didn't keep that symmetry.", "The magnetic order is undecided, since the lowest states are too close to rank with confidence.", "Without a U, the gap in r²SCAN of a compound with moments on an open d shell can be several times too narrow."], "on_the_method": {"known_error": "None applies, since it gives no value."}}, "run_times": {"this_property": ["The learned potential PET-OMat, first guess at the structure, which DFT may not use (16 atoms): 10 s on 4 vCPUs (AMD EPYC).", "The learned potential PET-OMat, screening and relaxations of candidate slabs, 5 runs: from 9 s (at most 96 atoms) to 7.6 min (at most 96 atoms, 13 faces) on 16 vCPUs (AMD EPYC), summing to 20 min.", "r²SCAN relaxation in a fixed cell, 8 runs (spin-polarised, cell with vacuum): from 49 s (32 atoms, 12 k-points, 7 steps) to 30 min (176 atoms, 6 k-points, 13 steps) on 16 vCPUs (AMD EPYC), summing to 54 min.", "r²SCAN single point, 14 runs (spin-polarised): from 11 s (16 atoms, 63 k-points) to 9.4 min (176 atoms, 9 k-points, cell with vacuum) on 16 vCPUs (AMD EPYC), summing to 29 min.", "r²SCAN single point with band energies, 4 runs (spin-polarised, cell with vacuum): from 2.1 min (80 atoms, 9 k-points, bands at 20 k-points) to 17 min (176 atoms, 9 k-points, bands at 14 k-points) on 16 vCPUs (AMD EPYC), summing to 31 min.", "r²SCAN single point with band energies (16 atoms, 32 k-points, bands at 1 k-point, spin-polarised): 16 s on 4 vCPUs (AMD EPYC).", "HSE06 single point with band energies (16 atoms, 32 k-points, bands at 2 k-points, spin-polarised): 66 s on 16 vCPUs (AMD EPYC).", "HSE06 single point, 3 runs (spin-polarised, cell with vacuum): from 1.9 min (48 atoms, 4 k-points) to 15 min (112 atoms, 4 k-points) on 16 vCPUs (AMD EPYC), summing to 19 min.", "Together these used 41 vCPU-hours.", "These runs were for 4 cuts of its faces together."]}}